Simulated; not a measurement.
{"fragment": "CH3CH(CH3)CH(CH3)CH3", "formula": "C6H14", "face": "RuAl(110)", "about": "Part of a network of reactions for the thermal atomic layer deposition of RuAl on itself. The slab was cut from the crystal at rev-vdW-DF2's lattice (a = 2.993 Å), and is 6.3 Å thick, with its lowest 50% of atoms held and Al and Ru outermost. In rev-vdW-DF2 its surface energy is 42% above that of the lowest face that was tried, (100), at chemical potentials midway between those of the film's equilibria with its two neighbouring solids. In rev-vdW-DF2's tests of this slab with Cl, CO and an adatom, a finer k-mesh than the energies' moved an energy of adsorption by up to 0.007 eV (0.4%), a wider cell (where the site was the same) by 0.01 eV (0.6%), and more held layers by 0.05 eV (2.7%), where the percentages are of those energies' mean size. The clean slab has no moment in rev-vdW-DF2, but r²SCAN+rVV10 has a magnetic state that is 1 meV an atom lower, which isn't used.", "method": "Plane-wave PAW DFT. rev-vdW-DF2 made the structures and vibrations, from starts that learned potentials proposed, and r²SCAN+rVV10, optB88-vdW and RPBE are single points on those structures. optB88-vdW is close kin to rev-vdW-DF2, so their agreement shows little, and RPBE has no dispersion, so it binds large fragments too weakly. A star marks what is adsorbed. Each fragment is alone in its cell on a clean face, where a film that grows is crowded and rough. Energies are electronic, with no zero-point energy unless they say so. The slab is Al32Ru32, with its lowest 32 atoms held, in a cell of 1.01 nm² by 25 Å, with a dipole correction. Its k-mesh is 2×2 shifted for structures and 3×3 for energies, which are extrapolated from a Gaussian smearing of 0.2 eV. Each energy had a search for lower electronic states. rev-vdW-DF2's also tested for a magnet, and the other methods have spin only where it found one. Free molecules and solids were relaxed in rev-vdW-DF2 too, in cells and meshes of their own, and each method has one cutoff for them and the slab. Atoms count as bonded within 1.22 times the sum of their covalent radii plus 0.1 Å, and hollows of different stacking aren't told apart. Wavenumbers are with the slab held still, so by the reduced mass the stretch of a bond to one of its atoms is too low, by up to about half where that atom is much the lighter.", "search": "The learned potential PET-MAD relaxed 112 starts, which were made by docking it at random sites. It then tried 96 changes to the lowest. Another learned potential relaxed 144 more starts. DFT relaxed 5 of the proposed structures.", "known_errors": ["Against 9 binding energies of H, O and small molecules on Ru, Rh and Ir, derived from measurements, the mean absolute error was 0.33 eV (29% of the mean size) in rev-vdW-DF2, 0.49 (43%) in r²SCAN+rVV10, 0.33 (29%) in optB88-vdW and 0.29 (25%) in RPBE. In rev-vdW-DF2, all of them were too strong. RPBE's error is mostly that of NH₃ and two alkanes, which it binds too weakly or not at all. In rev-vdW-DF2, 7 differences between them of over 0.2 eV (0.61 on average) were 25% off, and 100% had the right sign. So rev-vdW-DF2 missed our pass mark (0.2 eV and 25%, with differences under 50% off and 85% right in sign). Trends between faces are barely tested. No measured case had a halogen, a precursor or a large ligand, or was on Mo or a compound.", "A random 75 early fragments were searched again, about three times as hard and from another seed. In rev-vdW-DF2 that found a state over 0.1 eV lower (3% of a mean formation energy) in 6 of them, by at most 0.8 eV. The larger ones among them had had about 50 to 65 starts on PET-MAD, where later ones have 112."], "adsorption_energy_eV": {"reaction": "CH3CH(CH3)CH(CH3)CH3(g) → CH3CH(CH3)CH(CH3)CH3*", "rev-vdW-DF2": -0.78, "r²SCAN+rVV10": -0.89, "optB88-vdW": -0.87, "RPBE": 0.24, "range": "1.13 eV, 163% of their mean size (0.11 eV without RPBE)", "signs": "differ, but only by RPBE's"}, "formation_energy_eV": {"reaction": "6 CH4(g) → CH3CH(CH3)CH(CH3)CH3* + 5 H2(g)", "rev-vdW-DF2": 2.39, "r²SCAN+rVV10": 2.7, "optB88-vdW": 2.31, "RPBE": 4.31, "range": "2.00 eV, 68% of their mean size (0.39 eV without RPBE)", "signs": "agree"}, "desorption": {"about": "Whole, by detailed balance with an ideal gas, assuming that every collision sticks with no barrier, on 15 sites a nm². It may react sooner. The adsorbate's atoms vibrate harmonically on a rigid slab, with imaginary modes and those under 50 cm⁻¹ raised to that, which understates the entropy of what is loosely bound.", "°C": [200, 300, 400], "rev-vdW-DF2_zero_point_change_on_adsorbing_eV": -0.05, "free_energy_of_adsorption_at_10_Pa_eV": {"rev-vdW-DF2": [0.42, 0.67, 0.92], "r²SCAN+rVV10": [0.31, 0.56, 0.81], "optB88-vdW": [0.33, 0.58, 0.83]}, "log10_rate_constant_per_s": {"rev-vdW-DF2": [8.4, 9.8, 10.7], "r²SCAN+rVV10": [7.3, 8.9, 9.9], "optB88-vdW": [7.5, 9.0, 10.1], "range": [1.1, 0.9, 0.8]}, "unbound_at_this_structure_or_too_weakly_bound_for_a_rate_in": ["RPBE"]}, "in_rev-vdW-DF2": {"bonded": "no bond to the slab", "bonds_to_the_slab_Å": "none, and the nearest contact is 2.05 Å", "own_bonds_Å": {"C1–C5": 1.53, "C5–H6": 1.15, "C5–C7": 1.53, "C5–C11": 1.55, "C11–C13": 1.53, "C11–C17": 1.53}, "bader_charge_e": -0.01, "bader_charges_e": {"C1": 0.02, "C5": 0.06, "C7": 0.02, "C11": 0.07, "C13": 0.01, "C17": 0.02}, "work_function_eV": {"clean": 4.91, "with_it": 4.29}, "largest_move_of_a_slab_atom_Å": 0.04, "wavenumbers_cm-1": "31 41 47 80 101 113 128 214 243 262 267 288 299 348 388 466 543 715 850 874 881 919 934 942 977 1022 1099 1122 1139 1150 1209 1231 1284 1301 1313 1345 1355 1356 1368 1416 1425 1428 1445 1449 1451 1454 2451 2640 2873 2916 2931 2946 2969 2979 2990 2993 3001 3005 3020 3022", "structure_Å": "C1 0.00 0.00 3.54; H2 0.17 0.11 4.63; H3 -0.85 0.64 3.26; H4 0.89 0.38 3.03; C5 -0.25 -1.46 3.17; H6 -0.26 -1.51 2.03; C7 0.91 -2.35 3.63; H8 0.82 -3.38 3.26; H9 0.97 -2.38 4.73; H10 1.87 -1.95 3.26; C11 -1.65 -1.96 3.60; H12 -2.37 -1.30 3.09; C13 -1.93 -3.39 3.17; H14 -1.31 -4.13 3.70; H15 -1.69 -3.52 2.07; H16 -2.99 -3.66 3.31; C17 -1.89 -1.83 5.11; H18 -1.19 -2.44 5.69; H19 -1.79 -0.79 5.45; H20 -2.91 -2.16 5.36"}, "run_times": ["a search for a fragment's poses with the learned potential PET-MAD (84 atoms): 545 s on 16 vCPUs (Intel Xeon).", "relaxations with a learned potential, and not DFT (84 atoms): 34 s on one shared H100.", "rev-vdW-DF2 relaxation of a slab, 6 runs (64 to 84 atoms): 22 to 568 s each on 16 vCPUs (AMD EPYC, Intel Xeon).", "rev-vdW-DF2 single point on a slab, with a search for lower electronic states, 3 runs (64 to 84 atoms): 15 to 615 s each on 16 vCPUs (AMD EPYC, Intel Xeon).", "r²SCAN+rVV10 single point on a slab, with a search for lower electronic states, 2 runs (64 to 84 atoms): 80 to 202 s each on 16 vCPUs (AMD EPYC, Intel Xeon).", "optB88-vdW single point on a slab, with a search for lower electronic states, 2 runs (64 to 84 atoms): 29 to 45 s each on 16 vCPUs (AMD EPYC, Intel Xeon).", "RPBE single point on a slab, with a search for lower electronic states, 2 runs (64 to 84 atoms): 24 to 41 s each on 16 vCPUs (AMD EPYC).", "rev-vdW-DF2 force constants of an adsorbate by finite differences in the DFT code, 4 runs (84 atoms): 326 to 1,106 s each on 16 vCPUs (AMD EPYC)."]}